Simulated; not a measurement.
{"formula": "Ba(BF4)2", "space_group": "C2/m", "property": "doping limits", "method": {"name": "r²SCAN supercells of the charged native defects, at one k-point, corrected for their size, and set against HSE06's band edges", "program": "VASP 6.6.1, with our DFT code for the band edges and the permittivity, and pydefect 0.10.1 for the correction", "known_error": "Where two crystals' limits differed by 0.75 eV or more, the one with the lower value had reached the higher measured carrier density in 26 of 26 p-type pairs, mostly against three oxides, and 36 of 47 n-type ones, and in wide gaps the limits can be too hopeful by 0.7 eV or more."}, "notes": ["The limits are from vacancies of Ba, B and F; the vacancy of a whole BF₄ ion; interstitial Ba, B and F; the antisites F on Ba, F on B, Ba on F and B on F. Net charges are in brackets, with any spin. With its electrons paired, each is taken at its usual charges, or, if it has none, at growing charges of both signs, up to one that is too great for it, and beyond 4 only as far as its ions' full charges lead. Unpaired electrons are tried where one of those states has a level for them. A listed state needn't be the defect's stable one anywhere in the gap, and at a high charge may include carriers that the host traps beside it. No molecular ion was calculated as an interstitial. The supercell has 55 atoms, and its images lie 9.5 Å apart. There, at one mean-value k-point, away from Γ, VASP relaxed 90 defect structures with PBEsol, and then, with r²SCAN, each defect's best at each charge that it held. A relaxation stops, often at its first step in the second functional, once it is predicted to gain under 4 meV more in the first or 8 meV in the second, and that gain is counted. One that runs out of steps may have up to 50 meV left. The size correction (after Kumagai and Oba) uses a static permittivity of 5.1 to 7.6 by axis.", "A limit is the Fermi level at which the first of these native defects costs nothing, and says nothing of whether a dopant dissolves or is shallow. The growth may be as rich in F as the element is at 0 K, and isn't limited by the hot gas.", "The remaining notes are on the crystal's structure and ground state.", "The gap of a halide in r²SCAN is typically 25 to 35% too narrow, by our tests."], "caution": "Some of these results are doubtful; see the notes after them.", "structure": {"cell": {"a": 12.531, "b": 5.024, "c": 4.746, "beta": 111.95}, "sites": [["Ba", "2a", 0, 0, 0], ["B", "4i", 0.3481, 0, 0.2873], ["F", "4i", 0.2293, 0, 0.1421], ["F", "4i", 0.4004, 0, 0.0686], ["F", "8j", 0.1153, 0.2711, 0.5345]], "relaxed_in": "r²SCAN", "starting_structure": "a measured one from the Crystallography Open Database"}, "values": {"host_band_gap_eV": 10.63, "p_type_limit_above_valence_band_eV": 1.02, "n_type_limit_below_conduction_band_eV": 2.57, "growth_for_these_limits": "the best for each doping", "are_only_lower_bounds": true}, "ground_state": {"method": "r²SCAN", "program": "our DFT code", "energy_above_hull_meV_per_atom": 0, "magnetic_order": "none"}, "notes_on_the_results": {"notes": ["Aligned by the mean electrostatic potential, HSE06's valence-band top lies 1.16 eV below r²SCAN's, and its conduction-band bottom 0.30 eV above r²SCAN's, whose gap is 9.16 eV with the supercell's settings. The chemical potentials are bounded by the crystal's competing phases, calculated in our DFT code with r²SCAN at 0 K. Any lower form of its own formula is ignored.", "p-type limit: 1.02 eV, counted from the valence-band top into the gap. With the Fermi level there, the BF₄ vacancy (+) and the F vacancy (+) cost nothing. This is in the growth that favours p-type doping most, with chemical potentials, counted from the elements at 0 K, of −14.12 eV for Ba, −12.20 eV for B and 0.00 eV for F, in equilibrium with F₂.", "In that growth, with the Fermi level at the valence-band top, the formation energies, in the order in which the donors would pin it, are −1.02 eV for the BF₄ vacancy (+), −1.02 eV for the F vacancy (+), −0.10 eV for interstitial F (+), 2.27 eV for F on Ba (2+, spin 1/2), 4.58 eV for F on Ba (3+), 1.82 eV for F on Ba (+, spin 1), 9.73 eV for B on F (2+), 14.11 eV for Ba on F (+) and 15.75 eV for B on F (+, spin 1/2). Where a defect costs more at a greater charge, by these energies it never takes that charge with the Fermi level in the gap. For interstitial Ba (2+), interstitial B (3+), F on B (2+), F on B (4+), a lower form of Ba on F (+), Ba on F (3+), Ba on F (2+), a lower form of B on F (2+), B on F (4+) and B on F (3+) there is only a rough estimate from PBEsol, by which each would pin the Fermi level later. Around the BF₄ vacancy (+), its 3 nearest B (at first 3.56 to 3.85 Å away) move by 0.1 to 0.5 Å inwards, and its 5 nearest Ba (at first 3.69 to 4.07 Å away) move by 0.1 to 0.3 Å outwards, counted from where the ion's middle was.", "n-type limit: 2.57 eV, counted from the conduction-band bottom into the gap. With the Fermi level there, the Ba vacancy (2−) costs nothing. This is in the growth that favours n-type doping most, with chemical potentials, counted from the elements at 0 K, of −3.99 eV for Ba, 0.00 eV for B and −4.32 eV for F, in equilibrium with elemental B and solid Ba(BF₄)F from our own calculations. The limit depends on how stable solid Ba(BF₄)F really is, for which only a predicted structure was used.", "In that growth, with the Fermi level at the conduction-band bottom, the formation energies, in the order in which the acceptors would pin it, are −5.14 eV for the Ba vacancy (2−), −1.99 eV for interstitial F (−), −4.70 eV for the B vacancy (3−), −2.75 eV for F on Ba (3−), −0.13 eV for the F vacancy (−), −0.13 eV for F on Ba (2−, spin 1/2), 0.05 eV for the B vacancy (2−, spin 1/2), 1.44 eV for B on F (2−, spin 1), 4.47 eV for F on B (2−), 2.76 eV for B on F (−, spin 1/2), 4.57 eV for the Ba vacancy (−, spin 1/2), 7.62 eV for F on Ba (−) and 10.78 eV for F on B (−, spin 1/2). For a lower form of the B vacancy (3−), a lower form of F on Ba (3−), a lower form of F on Ba (2−, spin 1/2), F on B (4−), F on B (3−), Ba on F (−), Ba on F (3−), B on F (4−) and B on F (3−) there is only a rough estimate from PBEsol, by which each would pin the Fermi level later. Around the Ba vacancy (2−), its 10 nearest F (at first 2.69 to 2.88 Å away) move about 0.1 Å outwards.", "HSE06 often falls short in a gap this wide. DD-RSH-CAM, a hybrid whose exact exchange follows the crystal's screening in r²SCAN, puts the band edges 15.3 eV apart, by our DFT code and without spin–orbit coupling. With its edges in place of HSE06's, the same defects would give a p-type limit of 4.50 eV and an n-type limit of 3.77 eV. That can't be trusted across so large a difference, but the limits from HSE06 are probably too hopeful.", "The BF₄ vacancy (2+) is left out, since it doesn't hold that charge here, and takes electrons from the valence band or from distant atoms. Whether a defect holds a charge was tested only in PBEsol or r²SCAN, so a state that is left out might be held with the Fermi level between r²SCAN's band edge and HSE06's. The p-type limit lies beyond r²SCAN's own band edge, so such a state could pin the Fermi level sooner. A hole or an electron in a wide orbital that is made of a band's own states is taken to move with that band's edge from r²SCAN to HSE06. The formation energies above include that change, which is 1.16 eV for F on Ba (+, spin 1), 4.65 eV for F on Ba (3+), 2.32 eV for F on Ba (2+, spin 1/2) and 1.16 eV for the Ba vacancy (−, spin 1/2).", "A self-trapped hole in the perfect crystal, which isn't counted here, costs nothing with the Fermi level 2.27 eV above the valence-band top, so by this method it pins the Fermi level there first."]}, "run_times": {"this_property": ["Our DFT code, r²SCAN single point (11 atoms, 64 k-points): 7 s on 4 vCPUs (AMD EPYC).", "Our DFT code, HSE06 single point with band energies (11 atoms, 32 k-points, bands at 1 k-point): 20 s on 16 vCPUs (AMD EPYC).", "Our DFT code, r²SCAN single point with band energies (11 atoms, 147 k-points, bands at 4 k-points): 12 s on 4 vCPUs (AMD EPYC).", "Our DFT code, r²SCAN DFPT Γ-point phonons, permittivity and Born charges with their ground state (11 atoms, 64 k-points, further k-points of its own for the field's response): 14 s on 16 vCPUs (AMD EPYC).", "pydefect, finite-size charge corrections, 115 runs: 2 to 3 s each on 4 vCPUs, summing to 4.1 min.", "Our DFT code, r²SCAN DFPT permittivity and Born charges with their ground state (11 atoms, 64 k-points, further k-points of its own for the field's response): 7 s on 16 vCPUs (AMD EPYC).", "Our DFT code, RPA@r²SCAN dielectric matrix at one q-point with its ground state (11 atoms, 6 k-points, 1,244 empty bands, 150 eV screening cutoff): 18 s on 16 vCPUs (AMD EPYC).", "Our DFT code, DD-RSH-CAM single point (11 atoms, 32 k-points): 28 s on 16 vCPUs (AMD EPYC).", "Our DFT code, DD-RSH-CAM's screened stand-in single point with band energies (11 atoms, 32 k-points, bands at 1 k-point): 33 s on 16 vCPUs (AMD EPYC).", "Its runs, timed or not, include those on the perfect crystal, and any on an element, but not those behind its hull of competing phases."]}}